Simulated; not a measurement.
{"formula": "MnNiPtIn", "space_group": "F-43m", "property": "magnetic ground state among collinear orders", "method": {"name": "r²SCAN", "program": "our DFT code", "known_error": "On metals of V to Ni other than oxides and halides in our tests, it told rightly whether a magnet has a net moment or is an antiferromagnet in 82 of 96, made strong magnets' net moments 14% too large on average, and gave moments to 13 of 22 that have no magnetic order. Its competing phases and elements may have used any of our builds. Put on one zero, their energies agreed within 0.13 meV per atom in nine of ten, but about one magnetic run in fifty ended in another state."}, "notes": ["The moments are spins alone, and a site's is that within a sphere whose radius is about 0.4 of its atom's shortest bond.", "The values with spin–orbit coupling rest on a further run, with no atom moved and the spins started along c. All the others leave it out.", "Moments that are too large can reverse the polarisation's sign, as they do in iron.", "In our tests r²SCAN made most magnetic metals' net moments too large, a few by over half. A weak moment can be several times too large, and even a large one may not be real."], "caution": "Some of these results are doubtful; see the notes after them.", "values": {"magnetic_order": "ferromagnetic", "kind_of_order_is_decided_in_this_method": true, "net_moment_μB_per_formula_unit": 4.7, "magnetisation_T": 0.9, "site_moments_μB": {"Mn": 4.03, "Ni": 0.49, "Pt": 0.19}, "spin_polarisation_at_fermi_level_percent": -45, "with_spin_orbit": {"sizes_of_spin_moments_μB": {"Mn": 4.03, "Ni": 0.53, "Pt": 0.2}, "net_spin_moment_μB_per_formula_unit": 4.74}, "without_it_on_the_same_k_points": {"sizes_of_spin_moments_μB": {"Mn": 4.03, "Ni": 0.51, "Pt": 0.2}, "net_spin_moment_μB_per_formula_unit": 4.74}, "list_of_orders": [{"order": "parallel spins", "energy_meV_per_magnetic_atom": 0}, {"order": "spins opposed in 1/4 of the Mn–Mn pairs at 4.41 Å and half at 6.24 Å", "energy_meV_per_magnetic_atom": 39}, {"order": "spins opposed in half of the Mn–Mn pairs at 4.41 Å and all at 6.24 Å", "energy_meV_per_magnetic_atom": 46}, {"order": "spins opposed in 2/3 of the Mn–Mn pairs at 4.41 Å and 1/3 at 6.24 Å", "energy_meV_per_magnetic_atom": 50}]}, "structure": {"cell": {"a": 6.239}, "sites": [["Mn", "4a", 0, 0, 0], ["Ni", "4c", 0.25, 0.25, 0.25], ["Pt", "4d", 0.75, 0.75, 0.75], ["In", "4b", 0.5, 0.5, 0.5]], "relaxed_in": "r²SCAN", "starting_structure": "a calculated one from the Open Quantum Materials Database"}, "ground_state": {"method": "r²SCAN", "program": "our DFT code", "energy_above_hull_meV_per_atom": 105}, "repeats": [{"of": "relaxation and ground state", "report": ["VASP relaxed MnNiPtIn again in r²SCAN, from our DFT code's structure but with its own starting spins, with VASP's own PAW files and energies of the elements. Our DFT code's values are in brackets.", "It has space group F-43m, with a = 6.242 Å (6.239 Å).", "Formation energy: −0.399 eV per atom (−0.400).", "Volume: 15.20 Å³ per atom (15.18).", "Gap: 0.00 eV (0.00).", "Net moment: 4.74 μB per formula unit (4.70).", "Largest site moment: 4.04 μB (4.03).", "Magnetism: ferromagnetic, with a net moment of 4.74 μB per formula unit (μ₀M = 0.908 T). The moments within atomic spheres, whose radii are about 0.4 of each atom's shortest bond and so grow with it, are Mn 4.04, Ni 0.51, Pt 0.20 μB.", "This is the lowest state found from six collinear starts. On the structure relaxed from parallel spins, rougher runs with fewer k-points give the states these energies in meV per Mn or Ni atom, by the share of Mn–Mn pairs that are opposed: parallel, 0; 1/4 at 4.41 Å and half at 6.24 Å, +19.3; half at 4.41 Å and all at 6.24 Å, +24; 2/3 at 4.41 Å and 1/3 at 6.24 Å, +26. With the full k-points, and relaxed only where that promised a gain, the best other state of short period (half at 4.41 Å and all at 6.24 Å) lies 25 meV per Mn or Ni atom higher. An order that turns over less often, as with two layers up and two down, or unevenly, as with one spin in four, lies closer to parallel spins, at +19.3 meV per Mn or Ni atom in the rougher runs, but isn't counted as the best other state. The list leaves out further states, from +41 up.", "The second code searched the magnetic orders by itself, so its value may be for other orders than the first code's. It also counts other atoms as magnetic, so its value is given for each of those that the first counts."], "run_times": {"this_calculation": ["VASP, r²SCAN single point, 7 runs (spin-polarised, light settings): from 40 s (4 atoms, 4×4×4 k-mesh) to 13 min (8 atoms, 256 k-points) on 4 vCPUs (AMD EPYC), summing to 31 min.", "VASP, r²SCAN single point, 3 runs (spin-polarised): from 8.3 min (8 atoms, 392 k-points) to 15 min (16 atoms, 128 k-points, light settings) on 16 vCPUs, summing to 34 min.", "The learned potential PET-OMat, finite-difference Hessian to precondition DFT's relaxation, 2 runs (4 atoms): 15 to 17 s each on 4 vCPUs (AMD EPYC).", "VASP, r²SCAN relaxation (4 atoms, 7×7×7 k-mesh, spin-polarised, 2 steps): 3.2 min on 4 vCPUs (Intel Xeon).", "VASP, r²SCAN relaxation (4 atoms, 12×12×12 k-mesh, spin-polarised, 2 steps): 3.9 min on 16 vCPUs (Intel Xeon).", "VASP, r²SCAN single point with band energies (4 atoms, 12×12×12 k-mesh, bands at 72 k-points, spin-polarised): 2.4 min on 16 vCPUs (AMD EPYC).", "Together these used 13 vCPU-hours."]}}], "notes_on_the_results": {"notes": ["By their coarse meshes of k-points, the list's energies can be several meV off.", "The polarisation is averaged over about 0.1 eV, and is negative since it favours the minority spin.", "This is the lowest state found from six collinear starts. The list's distances and energies, per Mn, are from rougher runs with fewer k-points, on the structure relaxed from parallel spins. With the full k-points, and relaxed only where that promised a gain, the best other state of short period (spins opposed in half of the pairs at 4.41 Å and all at 6.24 Å) lies 47 meV per Mn higher. An order that turns over less often, as with two layers up and two down, or unevenly, as with one spin in four, lies closer to parallel spins, at +39 meV per Mn in the rougher runs, but isn't counted as the best other state. The list leaves out further states, from +75 up."]}}